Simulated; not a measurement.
{"formula": "Na6CdSi2", "space_group": "C2/m", "property": "relaxed structure and formation energy", "method": {"name": "r²SCAN", "program": "dft", "known_error": "On alloys and other crystals with few anions or none in our tests, it missed measured formation enthalpies by 0.05 eV per atom and volumes by 1.5% on average. Its competing phases and elements may have used any of our builds. Put on one zero, their energies agreed within 0.13 meV per atom in nine of ten, but about one magnetic run in fifty ended in another state."}, "notes": ["The hull is built from a list of measured and predicted phases of these elements, in the same method. Most of those were relaxed by a learned potential and then loosely by DFT, which in a few left the potential's cell as it was.", "A label such as Na1 counts that element's sites, in the structure's order.", "The formation energy is relative to bcc Na, hcp Cd and diamond Si.", "Our list of phases has no other structure of this formula, so none was compared."], "caution": "Some of these results are doubtful; see the notes after them.", "structure": {"cell": {"a": 9.956, "b": 5.182, "c": 9.081, "beta": 99.94}, "sites": [["Na", "4i", 0.1797, 0, 0.5815], ["Na", "4i", 0.2912, 0, 0.9206], ["Na", "4i", 0.4746, 0, 0.2728], ["Cd", "2a", 0, 0, 0], ["Si", "4i", 0.1571, 0, 0.2496]], "relaxed_in": "r²SCAN", "before_relaxation": {"source": "a calculated one from the Open Quantum Materials Database", "space_group": "C2/m", "cell": {"a": 9.776, "b": 5.176, "c": 8.952, "beta": 98.69}, "sites": [["Na", "4i", 0.1754, 0, 0.5871], ["Na", "4i", 0.2976, 0, 0.9242], ["Na", "4i", 0.4722, 0, 0.2805], ["Cd", "2a", 0, 0, 0], ["Si", "4i", 0.154, 0, 0.2547]]}}, "values": {"formation_energy_eV_per_atom": -0.029, "energy_above_hull_meV_per_atom": 30, "cohesive_energy_eV_per_atom": 1.9, "band_gap_eV": 0.12, "gap_is_direct": false, "least_direct_gap_eV": 0.37, "density_g_per_cm3": 2.21, "volume_Å3_per_atom": 25.64, "magnetic_order": "none", "dimensions_of_bonding": 3, "is_polar": false, "nearest_neighbours_Å": {"Cd–Si": 2.52, "Na–Si": 2.98, "Na–Na": 3.09}, "neighbours": {"Na1": "3 Si (1 at 2.98 and 2 at 3.29 Å) and 7 Na at 3.09 to 3.63 Å [1 more Si at 3.92 Å]", "Na2": "5 Na at 3.09 to 3.40 Å, 3 Si (2 at 3.11 and 1 at 3.48 Å) and 3 Cd (1 at 3.11 and 2 at 3.32 Å)", "Na3": "3 Si (1 at 3.13 and 2 at 3.19 Å), 5 Na at 3.15 to 3.47 Å and 2 Cd at 3.62 Å", "Cd": "2 Si at 2.52 Å (180° apart) and 10 Na (2 at 3.11, 4 at 3.32 and 4 at 3.62 Å)", "Si": "1 Cd at 2.52 Å and 9 Na at 2.98 to 3.48 Å [1 more Na at 3.92 Å]"}, "lowest_mixture_of_other_formulas": [{"formula": "Na2CdSi", "space_group": "P6_3/mmc", "share_of_atoms": 0.444, "formation_energy_eV_per_atom": -0.097, "structure_is_by_analogy": true}, {"formula": "Na", "share_of_atoms": 0.333}, {"formula": "NaSi", "space_group": "C2/c", "share_of_atoms": 0.222, "formation_energy_eV_per_atom": -0.069, "structure_is_from": "the Materials Project"}], "energy_above_that_mixture_meV_per_atom": 30}, "notes_on_the_results": {"notes": ["DFT reaches this structure both by itself and after a learned potential has taken the relaxation's first steps. No distortion of lower symmetry was looked for, except any that an order of spins or orbitals brings, so the crystal may be unstable against one.", "With a gap as narrow as this crystal's, r²SCAN can put the wrong valley lowest, as it does in Ge.", "No moments survive from a start with parallel spins.", "The band gap is indirect, from the zone-boundary point k = (0, 0, 0.5) to a point near k = (0.49, 0.48, 0.27). The least direct gap lies at Γ. Here k is in the reciprocal axes of the conventional cell.", "In r²SCAN, a gap as narrow as this crystal's is often half the real one, or less."]}, "run_times": {"relaxation_and_ground_state": ["The learned potential PET-MAD, first guess at the structure, which DFT may not use (9 atoms): 13 s on 4 vCPUs (Intel Xeon).", "r²SCAN single point, 7 runs (9 atoms): from 6 s (64 k-points, light settings) to 25 s (50 k-points, spin-polarised) on 4 vCPUs (Intel Xeon), summing to 95 s.", "r²SCAN relaxation, 2 runs (9 atoms): 9 s (100 k-points, 2 steps) and 22 s (192 k-points, 9 steps) on 16 vCPUs (Intel Xeon).", "r²SCAN relaxation (9 atoms, 50 k-points, 5 steps): 18 s on 4 vCPUs (Intel Xeon).", "r²SCAN single point with band energies (9 atoms, 108 k-points, bands at 185 k-points): 14 s on 16 vCPUs (Intel Xeon).", "r²SCAN single point with band energies, 2 runs (9 atoms, 108 k-points): 8 s (bands at 41 k-points) and 13 s (bands at 71 k-points) on 4 vCPUs (Intel Xeon).", "Together these used 22 vCPU-minutes."]}}